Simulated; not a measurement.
{"formula": "NbSbO4", "space_group": "Pna2_1", "property": "point defect", "of": {"defect": "Sb on Nb's site"}, "method": {"name": "r²SCAN supercell at one k-point, searched from several starting structures in PBEsol, relaxed in VASP, given its energies by single points in our DFT code, corrected for its size, and set against HSE06's band edges", "program": "VASP 6.6.1 for the supercells' structures, with our DFT code for their energies, our DFT code for the band edges and the permittivity, and pydefect 0.10.1 for the correction", "known_error": "This sort of defect wasn't checked systematically, but donors' levels deeper than 0.1 eV were 0.4 eV from measured ones on average, and anion vacancies' 0.6 eV; formation energies were 0.5 eV off for Schottky and Frenkel pairs, nearly all in halides, and a like calculation of neutral oxygen vacancies was 0.8 eV off. All those tests but the oxygen vacancies' had VASP's energies for the supercells, and not our DFT code's. The cells weren't relaxed again in our DFT code, which would usually change the energies only slightly."}, "notes": ["Charges from +2 to −2 were calculated, in a supercell of 96 atoms whose images lie 11.1 Å apart. There, at one mean-value k-point, away from Γ, VASP relaxed 18 defect structures with PBEsol, and then, with r²SCAN, the best at each charge that the defect held. A relaxation stops, often at its first step in the second functional, once it is predicted to gain under 4 meV more in the first or 8 meV in the second, and that gain is counted. One that runs out of steps may have up to 50 meV left. The size correction (after Kumagai and Oba) uses a static permittivity of 28 to 127 by axis.", "O₂ is taken as no richer than at 1000 K and 1 bar, and all else is at 0 K.", "An electron that might trap itself beside it wasn't sought. Only the nearest neighbours are listed, so longer bonds may be left out. In such a compound of Nb, HSE06's gap may be too wide as well as too narrow, and the levels' depths err with it. The edges' error also passes into the formation energies of charged states, and of those with a shallow or localised carrier.", "The remaining notes are on the crystal's structure and ground state.", "The gap in r²SCAN is typically 20 to 30% too narrow, by our tests."], "caution": "Some of these results are doubtful; see the notes after them.", "structure": {"cell": {"a": 5.567, "b": 4.93, "c": 11.915}, "sites": [["Nb", "4a", 0.1066, 0.014, 0], ["Sb", "4a", 0.0405, 0.4521, 0.253], ["O", "4a", 0.0768, 0.7025, 0.4361], ["O", "4a", 0.138, 0.2188, 0.5373], ["O", "4a", 0.1474, 0.8343, 0.8359], ["O", "4a", 0.1729, 0.1667, 0.1462]], "relaxed_in": "r²SCAN", "starting_structure": "a measured one from the Crystallography Open Database"}, "values": {"host_band_gap_eV": 3.73, "stable_charges": [0], "further_charges_may_be_stable": true, "transition_levels": [], "formation_energy_with_fermi_level_at_valence_band_top_eV": {"0": 0.1}, "formation_energy_with_fermi_level_in_mid_gap_eV": 0.1, "growth_for_these_energies": {"favours_the_defect": "most", "chemical_potentials_from_elements_at_0_K_eV": {"Sb": -0.57, "Nb": -5.39}, "in_equilibrium_with": ["solid SbO₂ from the Materials Project"]}, "opposite_growth": {"chemical_potentials_from_elements_at_0_K_eV": {"Sb": 0.0, "Nb": -3.94}, "in_equilibrium_with": ["elemental Sb", "solid Nb₂O₅ from the Materials Project"], "adds_to_formation_energy_eV": 0.89}}, "ground_state": {"method": "r²SCAN", "program": "our DFT code", "energy_above_hull_meV_per_atom": 0, "magnetic_order": "none"}, "notes_on_the_results": {"notes": ["Aligned by the mean electrostatic potential, HSE06's valence-band top lies 0.42 eV below r²SCAN's, and its conduction-band bottom 0.38 eV above r²SCAN's, whose gap is 2.92 eV with the supercell's settings. These values leave out spin–orbit coupling, which narrows the ground state's gap by 0.02 eV. Unless it is said below, a deep level stays put while those edges move, so its depth changes by that edge's shift.", "The formation energies and levels are from single points in our DFT code with r²SCAN, at the same k-point, on the structures that VASP relaxed: the perfect cell's and the defect's at charges of +2, 0, −1 and −2, and also as the trapped hole distorts it. The elements' energies are our DFT code's too, as the chemical potentials are. The structures, the spins, the orbitals that decide which states count and the relaxation that follows a capture are VASP's. So are r²SCAN's own gap and band edges above, and the energy by which the perfect crystal traps a carrier, which therefore compares only roughly with the energies here.", "At a charge of 0, it has 6 O at 1.93 to 2.06 Å, where Nb had 6 O at 1.84 to 2.16 Å. At a charge of −2, it has 6 O at 2.07 to 2.40 Å, where Nb had 6 O at 1.84 to 2.16 Å. At a charge of +1 the defect has the localised hole. 30% of its orbital is on one Sb, with 42% in all on four O nearby. The Sb's 5 bonds to O, of 2.02 to 2.47 Å, shorten by between 0.04 and 0.16 Å.", "At a charge of +2 it or the atoms near it can rearrange, but the best such structure that was found misses being stable by 0.56 eV where it comes nearest: it has 6 O at 1.89 to 2.03 Å, where Nb had 6 O at 1.84 to 2.16 Å, and lies 0.4 Å off the site, and one O atom has moved 0.9 Å off its site, and two O have formed a bond of 1.57 Å.", "The following capture's numbers are only for information, and aren't settled, since the energy of one of its two charges isn't. At a charge of +1 the defect can capture an electron from the conduction-band bottom, which frees 3.31 eV. The atoms then move, by 2.4 amu^½ Å in mass-weighted distance, and give 0.79 eV to phonons, so the emission peaks at 2.52 eV. Of that relaxation, 0.22 eV is the correction for the cell's size, mostly for the ions' polarisation beyond it. The motion and its forces are only those within the cell. By the forces that set off that motion, the phonons' mean energy is 66 meV, and so the Huang–Rhys factor is 12. That makes the band 0.54 eV wide at half its height in the cold, and 0.58 eV at 300 K. The two states' parabolas cross 2.0 eV up, which is the classical barrier to capture without light. Any error in HSE06's gap passes into these energies.", "At a charge of −2, but for the move of the conduction-band bottom to HSE06's, electrons are bound hardly more deeply than in the perfect crystal, if at all, and may lie on the host. So that charge isn't counted. A hole traps itself beside it by 0.45 eV, and in the perfect crystal by 0.43 eV, both by VASP, so the defect hardly binds it, and the energy and levels at a charge of +1 aren't counted. Whether a charge more negative than 0 is stable isn't known, since that turns on an energy that this method can't give.", "These numbers aren't settled, and are only for information. With the Fermi level at the valence-band top, the formation energy came out at 0.24 eV at a charge of +2, −0.32 eV at +1, 3.74 eV at −1 and 5.92 eV at −2. A localised carrier's energy is from an orbital of the distorted cell without it, and moves with its band edge from r²SCAN to HSE06. Counted from the valence-band top, the runs put the level (+1/0) at 0.42 eV and the level (0/−2) at 2.91 eV."]}, "run_times": {"this_property": ["Our DFT code, r²SCAN single point (24 atoms, 24 k-points): 15 s on 4 vCPUs (AMD EPYC).", "Our DFT code, HSE06 single point (24 atoms, 24 k-points): 84 s on 16 vCPUs (AMD EPYC).", "Our DFT code, HSE06 single point with band energies (24 atoms, 24 k-points, bands at 1 k-point): 95 s on 16 vCPUs (AMD EPYC).", "Our DFT code, r²SCAN single point with band energies (24 atoms, 64 k-points, bands at 4 k-points): 27 s on 4 vCPUs (AMD EPYC).", "Our DFT code, r²SCAN DFPT Γ-point phonons, permittivity and Born charges with their ground state (24 atoms, 24 k-points, further k-points of its own for the field's response): 3.2 min on 16 vCPUs (Intel Xeon).", "Our DFT code, r²SCAN DFPT Γ-point phonons with their ground state (24 atoms, 120 k-points): 7.3 min on 16 vCPUs (Intel Xeon).", "pydefect, finite-size charge corrections, 24 runs: 2 to 9 s each on 4 vCPUs (AMD EPYC), summing to 81 s.", "Our DFT code, r²SCAN single point, 6 runs (96 atoms, 1 k-point): from 54 s to 2.2 min (both of those: charged cell) on 4 vCPUs (Intel Xeon), summing to 7.7 min.", "Our DFT code, r²SCAN single point with band energies (24 atoms, 64 k-points, bands at 14 k-points): 46 s on 4 vCPUs (Intel Xeon).", "Its runs, timed or not, include those on the perfect crystal, and any on an element, but not those behind its hull of competing phases."]}}